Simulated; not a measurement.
{"formula": "Ba2ZnGa3Ge4", "space_group": "P-4m2", "property": "orbital make-up of the electronic states", "method": {"name": "r²SCAN, with Löwdin's projections of the states", "program": "our DFT code", "known_error": "In our tests on 61 crystals, our DFT code and VASP agreed within 0.05 eV on a centre and 1 point on a share nine times in ten, but another choice of orbitals often changes a share by 10 to 60% of itself, and typically moves a centre by 0.1 eV, or by 0.3 for an early metal's d and 0.7 for a metal's p."}, "notes": ["Our DFT code projects the states on free atoms' orbitals, made orthogonal by Löwdin's method, and our own script averages over energy, so counts and shares are approximate.", "A shell's centre is the mean energy of the middle 80% of its filled states, over all its element's atoms, and its marks are the means around their 10% and 90% points. Its count includes its share of the bonds, so a formally empty shell has one too.", "In our tests against measurement (in arXiv:1505.05245 and arXiv:2007.11150), r²SCAN put the d states of Zn and Cd 1.6 to 3.2 eV too high.", "Energies are from the Fermi level, and states are counted down to −17 eV. A shell may have gaps between its marks, so its centre is a mean and needn't be a level. Weight in a distant band can pull a mark far out, and the centre too.", "Densities of states are of both spins, and are converged to about 5%, except beside narrow peaks and in dips. Those at the Fermi level are averaged over about 0.1 eV, so beside a steep edge they take in its tail.", "The rest of the states lies in shells that aren't named, such as most elements' outer s, or in no orbital, as between the atoms. Most metals' empty p shells aren't projected on, so their neighbours' counts and shares take in part of that weight.", "The empty d shell of Ba is projected on for the shares, and not for the counts.", "The d shell of Ba is wide enough to take in part of the neighbours' states, so its weight at the Fermi level can be too high.", "These states are calculated without spin–orbit coupling, which would split Ba 5p."], "values": {"filled_shells": {"Ba 5p": {"electrons_per_atom": 5.9, "centre_eV": -14.09, "lower_mark_eV": -14.3, "upper_mark_eV": -12.9}, "Zn 3d": {"electrons_per_atom": 10.0, "centre_eV": -7.68, "lower_mark_eV": -7.8, "upper_mark_eV": -7.5}, "Ga 4s": {"electrons_per_atom": 1.2, "centre_eV": -6.82, "lower_mark_eV": -10.6, "upper_mark_eV": -2.5}, "Ga 4p": {"electrons_per_atom": 2.2, "centre_eV": -4.33, "lower_mark_eV": -10.5, "upper_mark_eV": -1.2}, "Ge 4s": {"electrons_per_atom": 1.5, "centre_eV": -8.51, "lower_mark_eV": -10.8, "upper_mark_eV": -3.2}, "Ge 4p": {"electrons_per_atom": 3.1, "centre_eV": -3.12, "lower_mark_eV": -7.6, "upper_mark_eV": -0.9}}, "states_at_the_fermi_level_per_eV_per_atom": 0.22, "mean_states_per_eV_per_atom_in_ranges_from_the_fermi_level": {"−1.5 to 0 eV": 0.3, "−0.3 to 0 eV": 0.21, "0 to 0.3 eV": 0.24, "0 to 1.5 eV": 0.41}, "shares_at_the_fermi_level_percent": {"Ge 4p": 41, "Ga 4p": 21, "Ba 5d": 13, "Ga 4s": 9, "Ge 4s": 7, "the rest": 9}, "states_at_the_fermi_level_per_eV_per_atom_of_its_element": {"Ba 5d": 0.15, "Zn 3d": 0.003, "Ga 4s": 0.07, "Ga 4p": 0.16, "Ge 4s": 0.038, "Ge 4p": 0.23}}, "structure": {"cell": {"a": 4.747, "c": 10.028}, "sites": [["Ba", "2g", 0, 0.5, 0.2488], ["Zn", "1a", 0, 0, 0], ["Ga", "1b", 0.5, 0.5, 0], ["Ga", "2g", 0, 0.5, 0.6195], ["Ge", "1c", 0.5, 0.5, 0.5], ["Ge", "1d", 0, 0, 0.5], ["Ge", "2g", 0, 0.5, 0.876]], "relaxed_in": "r²SCAN", "starting_structure": "a calculated one from the Alexandria database"}, "ground_state": {"method": "r²SCAN", "program": "our DFT code", "energy_above_hull_meV_per_atom": 57, "magnetic_order": "none"}, "notes_on_the_results": {"notes": ["Within 1.5 eV of the Fermi level the density of states, per eV and atom and averaged over about 0.1 eV, is highest (0.57) at +1.00 eV. Within 1.5 eV of the Fermi level it is lowest (0.20) at −0.10 eV."]}, "run_times": {"this_property": ["Our DFT code, r²SCAN single point with density of states, 2 runs (10 atoms, 256 k-points, 1,372-point k-mesh for the density of states): 35 to 61 s each on 16 vCPUs.", "Of these, the runs added for the analysis of the shells (methods run: r²SCAN) used 9.3 vCPU-minutes.", "Of these, the runs added for the analysis of the Fermi level (methods run: r²SCAN) used 16 vCPU-minutes.", "A calculation may also rest on runs that weren't added for it."]}}